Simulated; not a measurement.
{"formula": "Sc2TiIn", "space_group": "Ama2", "property": "relaxed structure and formation energy", "method": {"name": "r²SCAN", "program": "dft", "known_error": "On alloys and other crystals with few anions or none in our tests, it missed measured formation enthalpies by 0.05 eV per atom and volumes by 1.5% on average. Its competing phases and elements may have used any of our builds. Put on one zero, their energies agreed within 0.13 meV per atom in nine of ten, but about one magnetic run in fifty ended in another state."}, "notes": ["A learned potential took the relaxation's first steps, and DFT finished it. No distortion of lower symmetry was looked for, except any that an order of spins or orbitals brings, so the crystal may be unstable against one.", "The hull is built from a list of measured and predicted phases of these elements, in the same method. Most of those were relaxed by a learned potential and then loosely by DFT, which in a few left the potential's cell as it was.", "In our tests the cohesive energies of 22 transition metals missed by 0.4 eV per atom on average, and a compound carries its elements' errors in proportion.", "The states at the Fermi level are averaged over about 0.1 eV.", "A label such as Sc1 counts that element's sites, in the structure's order.", "The formation energy is relative to hcp Sc (ferromagnetic in r²SCAN, unlike the real metal; the moments lower that metal by about 40 meV per Sc atom), ω-Ti (lower in r²SCAN than its usual form) and tetragonal In.", "Our list of phases has no other structure of this formula, so none was compared.", "r²SCAN can give a metal moments that are too large, or that the real one lacks, and can choose the wrong order."], "values": {"formation_energy_eV_per_atom": -0.302, "energy_above_hull_meV_per_atom": 55, "cohesive_energy_eV_per_atom": 4.09, "band_gap_eV": 0.0, "states_at_fermi_level_per_eV_per_atom": 0.72, "unenhanced_sommerfeld_coefficient_mJ_per_K2_per_mol_of_atoms": 1.7, "density_g_per_cm3": 4.86, "volume_Å3_per_atom": 21.59, "magnetic_order": "ferromagnetic", "kind_of_order_is_decided_in_this_method": true, "net_moment_μB_per_formula_unit": 2.72, "dimensions_of_bonding": 3, "is_polar": true, "nearest_neighbours_Å": {"Ti–Ti": 3.01, "Sc–In": 3.06, "Sc–Ti": 3.07}, "neighbours": {"Sc1": "2 Ti at 3.07 and 3.08 Å, 6 Sc at 3.07 to 3.22 Å and 4 In (1 at 3.11, 2 at 3.12 and 1 at 3.22 Å) [anticuboctahedron]", "Sc2": "4 In (1 at 3.06, 2 at 3.08 and 1 at 3.09 Å), 4 Sc (1 at 3.11, 2 at 3.17 and 1 at 3.22 Å) and 4 Ti (1 at 3.14, 2 at 3.16 and 1 at 3.19 Å) [anticuboctahedron]", "Ti": "2 Ti at 3.01 Å, 6 Sc at 3.07 to 3.19 Å and 4 In (1 at 3.08, 2 at 3.15 and 1 at 3.26 Å) [anticuboctahedron]", "In": "8 Sc at 3.06 to 3.22 Å and 4 Ti (1 at 3.08, 2 at 3.15 and 1 at 3.26 Å) [anticuboctahedron]"}, "lowest_mixture_of_other_formulas": [{"formula": "Sc2In", "space_group": "P6_3/mmc", "share_of_atoms": 0.75, "formation_energy_eV_per_atom": -0.477, "structure_is_from": "the Materials Project"}, {"formula": "Ti", "share_of_atoms": 0.25}], "energy_above_that_mixture_meV_per_atom": 55}, "structure": {"cell": {"a": 5.074, "b": 11.08, "c": 6.146}, "sites": [["Sc", "4b", 0.25, 0.0782, 0], ["Sc", "4b", 0.25, 0.3239, 0.2455], ["Ti", "4b", 0.25, 0.0731, 0.5007], ["In", "4b", 0.25, 0.3334, 0.7478]], "relaxed_in": "r²SCAN", "before_relaxation": {"source": "a calculated one from the Open Quantum Materials Database", "space_group": "Ama2", "cell": {"a": 5.04, "b": 10.916, "c": 6.205}, "sites": [["Sc", "4b", 0.25, 0.0828, 0], ["Sc", "4b", 0.25, 0.3318, 0.2401], ["Ti", "4b", 0.25, 0.0762, 0.494], ["In", "4b", 0.25, 0.3336, 0.746]]}}, "run_times": {"relaxation_and_ground_state": ["The learned potential PET-MAD, first guess at the structure, which DFT may not use (8 atoms): 8 s on 4 vCPUs (Intel Xeon).", "r²SCAN single point, 5 runs (8 atoms): from 23 s (75 k-points, spin-polarised) to 68 s (256 k-points, spin-polarised, light settings) on 4 vCPUs (Intel Xeon), summing to 3.7 min.", "r²SCAN single point, 13 runs (spin-polarised): from 16 s (16 atoms, 252 k-points) to 2.8 min (32 atoms, 96 k-points, light settings) on 16 vCPUs, summing to 12 min.", "r²SCAN relaxation, 3 runs (spin-polarised): from 39 s (8 atoms, 252 k-points, 7 steps) to 2.4 min (32 atoms, 60 k-points, 5 steps) on 16 vCPUs (Intel Xeon), summing to 3.9 min.", "r²SCAN single point with band energies (8 atoms, 576 k-points, bands at 220 k-points, spin-polarised): 42 s on 16 vCPUs (Intel Xeon).", "Together these used 4.6 vCPU-hours."]}}